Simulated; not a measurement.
{"formula": "BaCu2Sn", "space_group": "R-3m", "property": "electric field gradients and quadrupole couplings", "method": {"name": "r²SCAN", "program": "dft", "known_error": "In our tests on 74 crystals, 83 quadrupole couplings of various elements lay typically 10% from the measured ones, and within 25% four times in five, though small ones can be far off."}, "notes": ["The gradients are for atoms at rest. Vzz is the tensor's principal value of largest size. A coupling is the size of eQVzz/h, for the isotope's tabulated quadrupole moment Q (Stone, IAEA, INDC(NDS)-0833, 2021).", "Spin–orbit coupling is left out, which can move the gradients at and beside Sn. In our tests it moved some heavy elements' by next to nothing, and Bi's in Bi₂Se₃ by over half."], "caution": "Some of these results are doubtful; see the notes after them.", "structure": {"cell": {"a": 4.506, "c": 16.961}, "sites": [["Ba", "3a", 0, 0, 0], ["Cu", "6c", 0, 0, 0.1876], ["Sn", "3b", 0, 0, 0.5]], "relaxed_in": "r²SCAN", "starting_structure": "a calculated one from the Alexandria database"}, "values": {"sites": {"Ba": {"Vzz_1e21_V_per_m2": -10.0, "asymmetry": 0.0, "isotope": "137Ba", "quadrupole_coupling_size_MHz": 57.2, "highest_NQR_line_MHz": 28.6}, "Cu": {"Vzz_1e21_V_per_m2": 6.23, "asymmetry": 0.0, "Vzz_axis": "along c", "isotope": "63Cu", "quadrupole_coupling_size_MHz": 33.1, "highest_NQR_line_MHz": 16.6}, "Sn": {"Vzz_1e21_V_per_m2": 0.5, "asymmetry": 0.0}}}, "ground_state": {"method": "r²SCAN", "program": "dft", "energy_above_hull_meV_per_atom": 135, "magnetic_order": "none"}, "notes_on_the_results": {"notes": ["By Löwdin's projections, Cu's d orbitals hold 9.78 electrons, and dxy + dx²−y² − (dxz + dyz)/2 − dz² is −0.04, with z along the axis of Vzz. These counts move charge from anions to cations, so they compare only between sites with like neighbours, and to about 0.03 electron. A positive imbalance makes Vzz more positive, but uneven p orbitals, which aren't counted, often outweigh it.", "At Ba and Sn, a coarser mesh of k-points may change the gradient by up to a quarter, or by 0.04 × 10²¹ V/m² where it is small."]}, "run_times": {"this_property": ["r²SCAN single point with electric field gradients, 2 runs (4 atoms): 19 s (5,324 k-points) and 52 s (12,800 k-points) on 16 vCPUs (Intel Xeon).", "r²SCAN single point (4 atoms, 2,560 k-points): 72 s on 4 vCPUs (Intel Xeon).", "Together these used 24 vCPU-minutes."]}}